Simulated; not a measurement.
{"formula": "Ba4SeS3", "space_group": "P2/m", "property": "refractive index and optical absorption", "method": {"name": "r²SCAN+rVV10 by independent particles, moved to HSE06's gap, without excitons, local fields, phonons or spin–orbit coupling", "program": "dft", "known_error": "In our tests on 54 crystals with direct gaps over 1.2 eV, it missed the refractive index measured below the gap by 3% on average, while Abbe numbers were about a quarter too high, and absorption near the edge was often only half the measured."}, "notes": ["The onsets share the error of HSE06's gap. In our tests on 150 semiconductors to which it gave 1 to 4 eV, HSE06 missed the measured gap by 0.3 eV on average, and was up to about 1 eV too narrow in ionic ones.", "The remaining notes are on the crystal's structure and ground state.", "The gap in r²SCAN+rVV10 is typically 20 to 30% too narrow, by our tests."], "caution": "The crystal's structure or ground state is in some doubt; see the notes after the results.", "values": {"refractive_index_at_long_wavelengths": 2.16, "electronic_permittivity": 4.67, "refractive_index_at_589_nm": 2.27, "refractive_index_at_589_nm_by_polarisation": {"along b": 2.23, "along a": 2.23, "along c": 2.36}, "birefringence_at_long_wavelengths": 0.081, "birefringence_at_589_nm": 0.131, "abbe_number": null, "onset_of_direct_absorption_at_1_per_μm_eV": 2.97, "onset_above_band_gap_eV": 0.28, "onset_of_direct_absorption_at_10_per_μm_eV": 3.67, "direct_absorption_at_589_nm_per_μm": 0, "efficiency_of_an_ideal_solar_cell_0.5_μm_thick_by_direct_absorption_percent": 5.0}, "structure": {"cell": {"a": 7.65, "b": 4.412, "c": 7.815, "beta": 90.03}, "sites": [["Ba", "2m", 0.3375, 0, 0.2501], ["Ba", "2n", 0.1704, 0.5, 0.7427], ["Se", "1a", 0, 0, 0], ["S", "1c", 0, 0, 0.5], ["S", "1e", 0.5, 0.5, 0], ["S", "1h", 0.5, 0.5, 0.5]], "relaxed_in": "r²SCAN+rVV10", "starting_structure": "a calculated one from the Open Quantum Materials Database"}, "ground_state": {"method": "r²SCAN+rVV10", "program": "dft", "energy_above_hull_meV_per_atom": 71, "magnetic_order": "none"}, "notes_on_the_results": {"notes": ["Every transition is moved up by 0.59 eV, which makes the least direct gap 2.70 eV, as in HSE06. That is also its band gap, to within 0.02 eV.", "The transition across r²SCAN+rVV10's least direct gap, at Γ, is weak: its Kane energy 2|p|²/m is 0.13 eV, as a mean over polarisations. The first transition at that point whose mean Kane energy is 1 eV or more lies 0.36 eV higher.", "Some polarisation reaches 1 per μm at 2.93 eV, and at 3.32 eV all of them do, a spread of 0.39 eV. The first polarisation lies along c and the last along a, 90° apart.", "Up to 10 eV, the mean ε₂, smoothed by 0.1 eV, has peaks of 5.9 at 5.2 eV and 8.8 at 7.3 eV.", "The mean index rises by 0.1028 from 656 to 486 nm, for an Abbe number of 12.4, which doesn't count, since the crystal absorbs at or near those wavelengths.", "Sunlight (AM1.5G) offers 4.1 mA/cm² above the band gap of 2.69 eV, of which a film 500 nm thick on a mirror, with no reflection at its front, absorbs 2.3. With only the radiative loss of a perfect absorber with that gap, a film's efficiency would be 5.0%.", "The remaining notes are on the crystal's structure and ground state.", "Another structure of this formula, one from Alexandria in space group Cmmm, lies 66 meV per atom below the crystal."]}, "run_times": {"this_property": ["HSE06 single point with band energies (8 atoms, 45 k-points, bands at 3 k-points): 16 s on 16 vCPUs (AMD EPYC).", "r²SCAN+rVV10 single point with independent-particle optics (8 atoms, 60 k-points, 30-point k-mesh for the optics, 103 bands, k·p interpolation between the k-points): 46 s on 4 vCPUs (AMD EPYC).", "r²SCAN+rVV10 single point with independent-particle optics (8 atoms, 60 k-points, 1 k-point for the optics, 37 empty bands): 21 s on 4 vCPUs (AMD EPYC).", "Together these used 8.7 vCPU-minutes."]}}